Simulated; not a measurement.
{"formula": "C18H30N8NiO10", "space_group": "P-1", "property": "Bader charges", "method": {"name": "r²SCAN+rVV10, with Bader's analysis of the density", "program": "our DFT code", "known_error": "In our tests on over 100 crystals, our DFT code's and VASP's mean charges of an element differed by 0.01 e in the median, and by about 0.3 e at most, in perchlorates, where our DFT code's match a calculation with all the electrons."}, "notes": ["Sites are numbered by element in the order of the structure's list, and are given only where an element's atoms differ by 0.05 e or more.", "A Bader charge is not an oxidation state: in a salt it's usually smaller, and in an alloy it also counts how the atoms share the space.", "Our own script averages the atoms' charges, and gives any maximum of the density on a bond between two like atoms of a non-metal or metalloid to those atoms.", "The remaining notes are on the crystal's structure and ground state.", "Without a U, the gap in r²SCAN+rVV10 of a compound with moments on an open d shell can be several times too narrow.", "r²SCAN+rVV10 can choose the wrong magnetic order, or give one to a crystal that really has none."], "caution": "The crystal's structure or ground state is in some doubt; see the notes after the results.", "structure": {"cell": {"a": 7.709, "b": 8.694, "c": 9.933, "alpha": 66.26, "beta": 70.63, "gamma": 82.04}, "sites": [["Ni", "1a", 0, 0, 0], ["C", "2i", 0.0676, 0.395, 0.1677], ["C", "2i", 0.1032, 0.5309, 0.7888], ["C", "2i", 0.1096, 0.3568, 0.8309], ["C", "2i", 0.2019, 0.6681, 0.0444], ["C", "2i", 0.2057, 0.9694, 0.3929], ["C", "2i", 0.2219, 0.4959, 0.0854], ["C", "2i", 0.2549, 0.3962, 0.4485], ["C", "2i", 0.2684, 0.6323, 0.7087], ["C", "2i", 0.4057, 0.9678, 0.3034], ["O", "2i", 0.1222, 0.2963, 0.524], ["O", "2i", 0.1303, 0.0123, 0.777], ["O", "2i", 0.2493, 0.0353, 0.02], ["O", "2i", 0.4514, 0.8802, 0.2204], ["O", "2i", 0.4823, 0.9472, 0.6872], ["N", "2i", 0.0379, 0.7408, 0.0851], ["N", "2i", 0.2369, 0.5619, 0.4042], ["N", "2i", 0.4283, 0.3308, 0.4093], ["N", "2i", 0.4261, 0.5653, 0.6676], ["H", "2i", 0.0774, 0.2609, 0.1947], ["H", "2i", 0.121, 0.1179, 0.6912], ["H", "2i", 0.108, 0.6113, 0.4321], ["H", "2i", 0.1225, 0.0073, 0.3145], ["H", "2i", 0.1617, 0.8422, 0.4735], ["H", "2i", 0.1781, 0.0527, 0.4552], ["H", "2i", 0.2398, 0.2955, 0.798], ["H", "2i", 0.2651, -0.0137, 0.7514], ["H", "2i", 0.2523, 0.7663, 0.6862], ["H", "2i", 0.2993, 0.957, 0.1016], ["H", "2i", 0.3178, 0.7524, 0.975], ["H", "2i", 0.3558, 0.4418, 0.0487], ["H", "2i", 0.3464, 0.6391, 0.3392], ["H", "2i", 0.3571, 0.0679, 0.9247], ["H", "2i", 0.441, 0.2096, 0.4136]], "relaxed_in": "r²SCAN+rVV10", "starting_structure": "a measured one from the Crystallography Open Database"}, "values": {"mean_charges_e": {"Ni": 1.35, "C": 0.6, "O": -1.28, "N": -1.08, "H": 0.31}, "charges_of_unlike_sites_e": {"C1": -0.02, "C2": 0.01, "C3": 0.57, "C4": 0.52, "C5": -0.07, "C6": -0.01, "C7": 2.02, "C8": 0.66, "C9": 1.69, "N1": -1.33, "N2": -1.35, "N3": -0.85, "N4": -0.78, "H1": 0.09, "H2": 0.63, "H3": 0.51, "H4": 0.05, "H5": 0.05, "H6": 0.06, "H7": 0.11, "H8": 0.64, "H9": 0.09, "H10": 0.62, "H11": 0.09, "H12": 0.06, "H13": 0.5, "H14": 0.64, "H15": 0.5}, "mean_basin_volumes_Å3": {"Ni": 8.9, "C": 8.6, "O": 16.4, "N": 14.2, "H": 4.1}}, "ground_state": {"method": "r²SCAN+rVV10", "program": "our DFT code", "energy_above_hull_meV_per_atom": 154, "magnetic_order": "ferromagnetic", "kind_of_order_is_decided_in_this_method": false}, "notes_on_the_results": {"notes": ["The remaining notes are on the crystal's structure and ground state.", "Its volume ends 6% smaller than in the measured structure from which it began. The calculation leaves out thermal and zero-point expansion.", "The magnetic order is undecided, since the lowest states are too close to rank with confidence. The spins lie 7.7 Å or more apart and hardly couple, so they would be paramagnetic at all but the lowest temperatures."]}, "run_times": {"this_property": ["Our DFT code, r²SCAN+rVV10 single point with Bader charges (67 atoms, 72 k-points, spin-polarised): 2.0 min on 16 vCPUs (AMD EPYC)."]}}